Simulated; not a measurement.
{"material": "Zr₅Ge₃ on CdSe(0001)", "family": "metallic compounds on III–V and II–VI semiconductors", "design": {"semiconductor": "CdSe", "face": "(0001)", "contact": "Zr5Ge3"}, "name": "Zr₅Ge₃ on CdSe(0001)", "semiconductor": "CdSe", "semiconductor_face": "(0001)", "contact": "Zr5Ge3", "contact_structure": "Mn₅Si₃ type", "contact_space_group": "P6_3/mcm", "spin": "none, so any magnetic order is left out", "terminating_element": null, "segregated_element": null, "method": "Periodic cells of alternating semiconductor and contact, each with two interfaces and its own orientation of the contact, which takes the strain. The learned potential PET-MAD chose each cell's endings and arrangement. Our DFT code then relaxed all but the semiconductor's middle in r²SCAN (PAW, 480 eV). A barrier joins r²SCAN's Fermi level to the bulk's HSE06 band edges through the electrostatic potential in that middle, with spin–orbit coupling in the valence edge. It is the named face's, and the interface energy is the mean of that face's and the opposite one's. The interface energy is against the bulk semiconductor and the strained contact, whose strain energy is the learned potential's, at the chemical potentials given, and against the pure element for any added atoms. A relaxation has settled once its forces are under 0.12 eV/Å and the next step promises under 0.03 eV, or once they are under 0.35 eV/Å and two steps have gained under 0.03 eV.", "check_against_measurements": {"summary": "This method failed its comparison with measurements on such contacts. Against 47 published barriers of cleanly laid contacts on III–V crystals, nearly all pure metals and two on an antimony-covered face, it was 0.30 eV off (root mean square), and 0.19 eV too low on average. The difference between two contacts on one crystal was 0.22 eV off, which is worse than the 0.17 eV of predicting none, though the difference between two semiconductors under one metal did beat that. These compounds, the ordered alloys and interface energies are unchecked. So these values are this method's, and aren't known to be a real contact's.", "properties": {}}, "notes": ["a negative interface energy may mean that the two crystals gain by reacting, or may come from a free chemical potential's being put in the middle of its range. The barrier is that of the arrangements found, and another search could give a different one", "on this polar face the barrier is rough, as the potential's slope in the semiconductor's middle is followed in a straight line to the face", "every interface is clean and at 0 K; the search lets the outer 3 to 4 Å of each crystal mix, which for a reactive metal can take up most or all of the contact, as that may be only 11 Å thick", "the search is short and can miss the lowest arrangement, and the barriers have no image lowering or band bending", "the k-mesh is shifted to leave out the zone's centre, so states at a band's very edge aren't sampled; a negative barrier means that the Fermi level lies in the band, and its size is rough", "VASP supplied the band edges' small steps from the k-mesh to the true extrema, and the spin–orbit shift", "the search could add or remove outer atoms, so the element that meets the contact needn't be the one that usually ends this face", "the comparison with measurements above has no II–VI crystal; in a separate one, electron barriers on ZnS, ZnTe and CdTe were nearly 0.4 eV too low"], "caution": "Some of these results are doubtful; see the notes after them.", "electron_barrier_eV": -0.05, "hole_barrier_eV": 1.47, "hse06_band_gap_eV": 1.41, "interface_energy_J_per_m2": -0.83, "values_are": "means over the cells", "cells_without_a_result": 0, "barrier_standard_error_eV": 0.14, "barrier_standard_error_is": "from the 0.14 eV by which such a contact's cells usually scatter", "chemical_potentials_against_the_elements_eV": {"Cd": -0.76, "Se": -0.76, "Zr": -0.71, "Ge": -1.18}, "cells": [{"contact_face": "(0001)", "contact_strains_percent": [-6.9, -6.9], "area_angstrom2": 49.1, "formula": "Cd21Ge12Se26Zr22", "electron_barrier_eV": -0.05, "hole_barrier_eV": 1.47, "interface_energy_J_per_m2": -0.83, "rough_electron_barrier_at_the_opposite_face_eV": -0.42, "k_mesh": [4, 4, 1], "largest_force_eV_per_angstrom": 0.074, "relaxation_settled": true, "thickest_mixed_layer_angstrom": 0.0, "contact_atoms": 34, "contact_atoms_over_3.6_angstrom_from_the_semiconductors": 20, "structure_from_the_learned_potential": {"lattice_angstrom": [[0.0, 7.528, 0.0], [-6.519, -3.764, 0.0], [0.266, -1.8, 41.47]], "species": ["Zr", "Zr", "Zr", "Ge", "Ge", "Ge", "Zr", "Zr", "Zr", "Zr", "Se", "Se", "Se", "Se", "Cd", "Cd", "Cd", "Se", "Se", "Se", "Cd", "Cd", "Cd", "Se", "Se", "Se", "Cd", "Cd", "Cd", "Se", "Se", "Se", "Cd", "Cd", "Cd", "Se", "Se", "Se", "Cd", "Cd", "Cd", "Se", "Se", "Se", "Cd", "Cd", "Cd", "Se", "Se", "Se", "Cd", "Cd", "Cd", "Se", "Se", "Se", "Se", "Zr", "Zr", "Zr", "Zr", "Ge", "Ge", "Ge", "Zr", "Zr", "Zr", "Ge", "Zr", "Zr", "Ge", "Ge", "Zr", "Zr", "Zr", "Ge", "Zr", "Ge", "Zr", "Ge", "Zr"], "cartesian_positions_angstrom": [[-3.088, 1.012, -18.502], [-0.42, 4.77, -18.484], [0.179, 0.118, -17.633], [-1.038, 2.438, -17.336], [-4.893, 1.752, -16.794], [-2.279, -1.176, -16.954], [-4.991, -0.956, -16.381], [-3.206, 3.885, -16.523], [-2.178, 0.947, -15.212], [-0.443, 5.636, -15.006], [-5.613, -3.128, -14.936], [-1.897, 3.452, -14.128], [-4.708, 0.57, -14.026], [-1.608, -0.586, -12.908], [-3.1, 4.142, -11.875], [-4.403, -0.873, -11.842], [-5.969, -3.3, -11.724], [-2.133, 3.754, -9.424], [-4.336, 0.046, -9.356], [-0.015, -0.009, -9.168], [-6.461, -1.238, -8.394], [-2.23, 6.23, -8.408], [-4.29, 2.573, -8.395], [-6.519, -1.255, -5.757], [-2.173, 6.273, -5.757], [-4.346, 2.509, -5.757], [-4.346, 0.0, -4.877], [0.0, 0.0, -4.877], [-2.173, 3.764, -4.877], [-4.346, 0.0, -2.212], [0.0, 0.0, -2.212], [-2.173, 3.764, -2.212], [-6.519, -1.255, -1.332], [-2.173, 6.273, -1.332], [-4.346, 2.509, -1.332], [-6.519, -1.255, 1.332], [-2.173, 6.273, 1.332], [-4.346, 2.509, 1.332], [-4.346, 0.0, 2.212], [0.0, 0.0, 2.212], [-2.173, 3.764, 2.212], [-4.346, 0.0, 4.877], [0.0, 0.0, 4.877], [-2.173, 3.764, 4.877], [-6.519, -1.255, 5.757], [-2.173, 6.273, 5.757], [-4.346, 2.509, 5.757], [-6.471, -1.182, 8.405], [-2.206, 6.158, 8.391], [-4.311, 2.519, 8.5], [-6.543, 3.766, 9.064], [-4.265, 0.01, 9.348], [-2.127, 3.701, 9.455], [-1.465, 0.729, 11.207], [-4.512, -0.425, 12.028], [-1.719, 4.184, 12.171], [-5.22, 3.277, 12.96], [-0.196, 2.057, 13.058], [-2.058, -0.87, 13.256], [-4.762, 1.088, 14.372], [-2.977, 3.747, 14.599], [-2.056, 1.284, 14.999], [-4.636, -1.623, 14.858], [-0.783, 5.189, 15.358], [-6.126, 3.756, 15.607], [-0.167, 2.86, 16.527], [-2.822, -0.9, 16.558], [-0.95, 0.679, 18.064], [-4.796, 4.459, 18.713], [-3.45, 1.895, 17.468], [-2.28, 4.284, 17.812], [-4.873, -0.27, 18.493], [-6.478, 1.901, 18.124], [-0.938, 2.911, 19.751], [-2.501, -0.845, 19.754], [-4.868, -1.432, 21.009], [-3.448, 3.931, 22.063], [-0.955, 5.145, 21.439], [-6.48, 3.932, 21.361], [-2.279, 1.544, 21.688], [-4.797, 1.376, 20.774]]}, "structure_relaxed_in_r2scan": {"lattice_angstrom": [[0.0, 7.528, 0.0], [-6.519, -3.764, 0.0], [0.259, -1.807, 41.45]], "species": ["Zr", "Zr", "Zr", "Ge", "Ge", "Ge", "Zr", "Zr", "Zr", "Zr", "Se", "Se", "Se", "Se", "Cd", "Cd", "Cd", "Se", "Se", "Se", "Cd", "Cd", "Cd", "Se", "Se", "Se", "Cd", "Cd", "Cd", "Se", "Se", "Se", "Cd", "Cd", "Cd", "Se", "Se", "Se", "Cd", "Cd", "Cd", "Se", "Se", "Se", "Cd", "Cd", "Cd", "Se", "Se", "Se", "Cd", "Cd", "Cd", "Se", "Se", "Se", "Se", "Zr", "Zr", "Zr", "Zr", "Ge", "Ge", "Ge", "Zr", "Zr", "Zr", "Ge", "Zr", "Zr", "Ge", "Ge", "Zr", "Zr", "Zr", "Ge", "Zr", "Ge", "Zr", "Ge", "Zr"], "cartesian_positions_angstrom": [[-3.153, 1.018, -18.528], [-0.385, 4.786, -18.466], [0.221, 0.105, -17.641], [-1.079, 2.427, -17.418], [-4.88, 1.731, -16.704], [-2.268, -1.176, -16.996], [-5.002, -0.998, -16.47], [-3.216, 3.906, -16.506], [-2.252, 0.953, -15.243], [-0.53, 5.594, -15.004], [-5.605, -3.136, -14.957], [-1.895, 3.409, -14.112], [-4.771, 0.509, -14.07], [-1.603, -0.526, -12.908], [-3.073, 4.153, -11.889], [-4.319, -0.81, -11.85], [-5.912, -3.288, -11.818], [-2.124, 3.76, -9.407], [-4.329, 0.04, -9.327], [-0.007, -0.009, -9.216], [-6.468, -1.254, -8.406], [-2.201, 6.244, -8.416], [-4.296, 2.578, -8.41], [-6.519, -1.255, -5.757], [-2.173, 6.273, -5.757], [-4.346, 2.509, -5.757], [-4.346, 0.0, -4.877], [0.0, 0.0, -4.877], [-2.173, 3.764, -4.877], [-4.346, 0.0, -2.212], [0.0, 0.0, -2.212], [-2.173, 3.764, -2.212], [-6.519, -1.255, -1.332], [-2.173, 6.273, -1.332], [-4.346, 2.509, -1.332], [-6.519, -1.255, 1.332], [-2.173, 6.273, 1.332], [-4.346, 2.509, 1.332], [-4.346, 0.0, 2.212], [0.0, 0.0, 2.212], [-2.173, 3.764, 2.212], [-4.346, 0.0, 4.877], [0.0, 0.0, 4.877], [-2.173, 3.764, 4.877], [-6.519, -1.255, 5.757], [-2.173, 6.273, 5.757], [-4.346, 2.509, 5.757], [-6.43, -1.179, 8.398], [-2.208, 6.145, 8.37], [-4.318, 2.505, 8.497], [-6.543, 3.763, 9.085], [-4.224, 0.007, 9.43], [-2.112, 3.676, 9.44], [-1.533, 0.717, 11.164], [-4.555, -0.422, 12.168], [-1.759, 4.217, 12.123], [-5.369, 3.232, 12.954], [-0.304, 2.083, 13.005], [-2.014, -0.863, 13.283], [-4.765, 1.132, 14.501], [-3.011, 3.73, 14.532], [-2.041, 1.314, 14.999], [-4.626, -1.625, 14.822], [-0.834, 5.185, 15.422], [-6.107, 3.773, 15.602], [-0.145, 2.846, 16.474], [-2.815, -0.852, 16.549], [-0.908, 0.686, 18.125], [-4.734, 4.436, 18.706], [-3.411, 1.92, 17.484], [-2.216, 4.316, 17.78], [-4.856, -0.268, 18.469], [-6.422, 1.923, 18.078], [-0.901, 2.949, 19.738], [-2.46, -0.92, 19.708], [-4.86, -1.414, 20.98], [-3.481, 3.909, 22.032], [-0.97, 5.141, 21.446], [-6.493, 3.936, 21.273], [-2.274, 1.541, 21.664], [-4.8, 1.408, 20.736]]}}], "notes_on_the_results": {"notes": ["in cell 1 the two interfaces together are rich in the semiconductor's anions, as the search could choose among a face's endings and add atoms; a real contact with fewer to draw on could have another barrier", "the chemical potentials given are in the middle of the range that the two crystals allow; the search could add or remove atoms at those, as if from a reservoir, and the interface energy includes what that gained; had the two crystals been their only source, with pure elements left over, the same cells would give about 0.0 J/m², or less if those elements reacted in turn", "at electron barriers under 0.16 eV the Fermi level is inside r²SCAN's own conduction band, whose electrons may hold the barrier up", "the calculated gap is 0.2 to 0.4 eV narrower than the measured one"]}, "run_times": ["structure search with the learned potential PET-MAD (81 atoms): 532 s on 16 vCPUs (AMD EPYC).", "r²SCAN relaxation in our DFT code (81 atoms): 95 s on 16 vCPUs (AMD EPYC).", "r²SCAN single point in our DFT code (81 atoms): 313 s on 16 vCPUs (AMD EPYC)."]}